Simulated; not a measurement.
{"formula": "AlVO3", "space_group": "P2_1/m", "property": "Bader charges", "method": {"name": "r²SCAN+U (U = 1 eV on V), with Bader's analysis of the density", "program": "our DFT code", "known_error": "In our tests on over 100 crystals, our DFT code's and VASP's mean charges of an element differed by 0.01 e in the median, and by about 0.3 e at most, in perchlorates, where our DFT code's match a calculation with all the electrons."}, "notes": ["Sites are numbered by element in the order of the structure's list, and are given only where an element's atoms differ by 0.05 e or more.", "A Bader charge is not an oxidation state: in a salt it's usually smaller, and in an alloy it also counts how the atoms share the space.", "Our own script averages the atoms' charges, and gives any maximum of the density on a bond between two like atoms of a non-metal or metalloid to those atoms.", "The remaining notes are on the crystal's structure and ground state.", "In our tests on oxides, the gap in r²SCAN with a U missed measured ones by 0.5 eV on average, and was about as often too wide as too narrow.", "r²SCAN+U can choose the wrong magnetic order, or give one to a crystal that really has none."], "values": {"mean_charges_e": {"Al": 2.58, "V": 1.94, "O": -1.51}, "charges_of_unlike_sites_e": {"O1": -1.38, "O2": -1.71, "O3": -1.43}, "mean_basin_volumes_Å3": {"Al": 3.3, "V": 9.0, "O": 13.9}}, "structure": {"cell": {"a": 5.028, "b": 3.107, "c": 7.105, "beta": 103.34}, "sites": [["Al", "2e", 0.1394, 0.25, 0.153], ["V", "2e", 0.2806, 0.25, 0.5867], ["O", "2e", 0.4559, 0.25, 0.3548], ["O", "2e", 0.8037, 0.25, 0.9485], ["O", "2e", 0.9592, 0.25, 0.3497]], "relaxed_in": "r²SCAN+U (U = 1 eV on V)", "starting_structure": "a calculated one from the Alexandria database"}, "ground_state": {"method": "r²SCAN+U", "program": "our DFT code", "energy_above_hull_meV_per_atom": 94, "magnetic_order": "antiferromagnetic"}, "notes_on_the_results": {"notes": ["The remaining notes are on the crystal's structure and ground state.", "Another structure of this formula, one from the Materials Project in space group R-3, lies 71 meV per atom below the crystal."]}, "run_times": {"this_property": ["Our DFT code, r²SCAN+U single point with Bader charges (20 atoms, 192 k-points, spin-polarised): 28 s on 16 vCPUs (AMD EPYC)."]}}